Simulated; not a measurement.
{"formula": "CrS2", "space_group": "Fd-3m", "property": "magnetic ground state among collinear orders", "method": {"name": "r²SCAN", "program": "dft", "known_error": "On metals of V to Ni other than oxides and halides in our tests, it told rightly whether a magnet has a net moment or is an antiferromagnet in 82 of 96, made strong magnets' net moments 14% too large on average, and gave moments to 13 of 22 that have no magnetic order. Its competing phases and elements may have used any of our builds. Put on one zero, their energies agreed within 0.13 meV per atom in nine of ten, but about one magnetic run in fifty ended in another state."}, "notes": ["The moments are spins alone, and a site's is that within a sphere whose radius is about 0.4 of its atom's shortest bond.", "The polarisation is averaged over about 0.1 eV.", "Moments that are too large can reverse the polarisation's sign, as they do in iron.", "In our tests r²SCAN made most magnetic metals' net moments too large, a few by over half. A weak moment can be several times too large, and even a large one may not be real.", "Without a U, r²SCAN can turn an insulating sulfide or selenide with moments into a metal, as r²SCAN did GaV₄S₈ in our tests, though most such metals had no gap in HSE06 either."], "caution": "Some of these results are doubtful; see the notes after them.", "structure": {"origin_choice": 2, "cell": {"a": 9.56}, "sites": [["Cr", "16c", 0, 0, 0], ["S", "32e", 0.2466, 0.2466, 0.2466]], "relaxed_in": "r²SCAN", "starting_structure": "a calculated one from the Materials Project"}, "values": {"magnetic_order": "ferromagnetic", "kind_of_order_is_decided_in_this_method": true, "net_moment_μB_per_formula_unit": 2.11, "magnetisation_T": 0.45, "site_moments_μB": {"Cr": 2.45, "S": -0.24}, "spin_polarisation_at_fermi_level_percent": 78, "list_of_orders": [{"order": "parallel spins", "energy_meV_per_magnetic_atom": 0}, {"order": "spins opposed in 1/4 of the Cr–Cr pairs at 3.38 Å and half at 5.85 Å", "energy_meV_per_magnetic_atom": 70}, {"order": "spins opposed in 2/3 of the Cr–Cr pairs at 3.38 Å and 2/3 at 5.85 Å", "energy_meV_per_magnetic_atom": 80}, {"order": "spins opposed in 2/3 of the Cr–Cr pairs at 3.38 Å and 1/3 at 5.85 Å", "energy_meV_per_magnetic_atom": 88}]}, "ground_state": {"method": "r²SCAN", "program": "dft", "energy_above_hull_meV_per_atom": 155}, "notes_on_the_results": {"notes": ["By their coarse meshes of k-points, the list's energies can be several meV off.", "The crystal's relaxation began in space group R-3m with 12 atoms in the primitive cell, and ended within 0.03 Å of the higher symmetry of space group Fd-3m.", "The search of magnetic orders also led to another form, with space group F-43m and 18.20 Å³ per atom, which is 8 meV per atom lower. That form is ferromagnetic, with moments of up to 2.41 μB within atomic spheres.", "Another structure of this formula, one from the Materials Project in space group P-3m1, lies 24 meV per atom below the crystal.", "This is the lowest state, but for one that is told of below, found from 14 collinear starts. The list's distances and energies, per Cr, are from rougher runs with fewer k-points, on the structure relaxed from parallel spins. With the two compared states relaxed and with the full k-points, the best other state lies 25 meV per Cr higher. The list leaves out further states, from +92 up.", "The best other state, which lay at +70 meV per Cr in the rougher runs, has relaxed into a structure that differs from the ground state's by a strain of up to 0.5% and shifts of up to 0.14 Å. A start with parallel spins that is relaxed from there ends in another form, 8 meV per atom below the one whose results are given here. So the difference between the orders holds a change of structure, and isn't only a coupling of the spins.", "It isn't a half-metal: the minority spin has a gap of 0.86 eV, but the Fermi level lies 0.29 eV below it."]}}